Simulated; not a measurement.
{"formula": "Ba5Fe4S11", "space_group": "Pmn2_1", "property": "electronic permittivity and Born charges", "method": {"name": "HSE06 perturbation theory, with the ions held, on the structure from r²SCAN+rVV10, in its magnetic order and averaged over that order's domains", "program": "dft", "known_error": "In our tests of HSE06 on 15 magnetic insulators, beside four in which it gave no value or didn't finish, the electronic permittivity was typically 6% from the measured one, and no crystal's mean error was much over 10%, except in two compounds of Eu, whose values were 20 and 51% too high."}, "notes": ["The indices and the reflectance, at normal incidence, hold well below the gap and above the vibrations, and the polarisability is by Clausius and Mossotti's relation. A single permittivity is a mean over directions, and the single index and the reflectance follow from the mean electronic permittivity. The principal indices are listed lowest first, and the birefringence is their spread.", "Tensors have x along a and y in the plane of a and b, and a Born tensor is that of the atom at its site's listed position, with a row for each direction of the field. An element's sites are numbered in the structure's order.", "The structure's stability wasn't tested in HSE06.", "The remaining notes are on the crystal's structure and ground state.", "Without a U, the gap in r²SCAN+rVV10 of a compound with moments on an open d shell can be several times too narrow.", "r²SCAN+rVV10 can choose the wrong magnetic order, or give one to a crystal that really has none."], "caution": "Some of these results are doubtful; see the notes after them.", "structure": {"cell": {"a": 16.023, "b": 7.24, "c": 8.852}, "sites": [["Ba", "2a", 0, 0.0283, 0], ["Ba", "4b", 0.1729, 0.5253, 0.241], ["Ba", "4b", 0.196, 0.9792, 0.6231], ["Fe", "2a", 0, 0.0448, 0.3853], ["Fe", "2a", 0, 0.385, 0.546], ["Fe", "4b", 0.117, 0.523, 0.8508], ["S", "2a", 0, 0.0892, 0.6383], ["S", "2a", 0, 0.3389, 0.2976], ["S", "2a", 0, 0.5817, 0.9752], ["S", "4b", 0.1174, 0.9345, 0.2904], ["S", "4b", 0.1184, 0.5402, 0.5957], ["S", "4b", 0.1726, 0.2555, 0.9292], ["S", "4b", 0.2023, 0.7473, 0.9232]], "relaxed_in": "r²SCAN+rVV10", "starting_structure": "a measured one from the Crystallography Open Database"}, "values": {"electronic_permittivity": 5.6, "refractive_index": 2.37, "principal_refractive_indices": [2.342, 2.343, 2.417], "birefringence": 0.075, "reflectance_below_the_gap": 0.165, "electronic_polarisability_Å3_per_formula_unit": 74.2, "electronic_permittivity_tensor": [[5.84, 0, 0], [0, 5.49, 0], [0, 0, 5.48]], "born_charges_e": [{"site": "Ba1", "mean": 2.76, "tensor": [[2.11, 0, 0], [0, 2.88, -0.14], [0, -0.03, 3.27]]}, {"site": "Ba2", "mean": 2.81, "tensor": [[3.06, -0.31, 0.27], [0.13, 2.3, -0.06], [-0.23, -0.04, 3.07]]}, {"site": "Ba3", "mean": 2.98, "tensor": [[3.13, 0.3, -0.24], [-0.3, 3.03, -0.33], [0.06, -0.1, 2.76]]}, {"site": "Fe1", "mean": 2.07, "tensor": [[2.6, 0, 0], [0, 1.92, 0.61], [0, 0.66, 1.69]]}, {"site": "Fe2", "mean": 2.14, "tensor": [[2.38, 0, 0], [0, 2.11, 0.56], [0, 1.04, 1.93]]}, {"site": "Fe3", "mean": 2.31, "tensor": [[2.37, -0.24, 0.06], [0.07, 2.29, 0.19], [-0.06, -0.01, 2.25]]}, {"site": "S1", "mean": -1.68, "tensor": [[-1.12, 0, 0], [0, -1.75, 0.14], [0, 0.01, -2.18]]}, {"site": "S2", "mean": -1.66, "tensor": [[-0.96, 0, 0], [0, -1.71, -0.11], [0, -0.1, -2.32]]}, {"site": "S3", "mean": -1.91, "tensor": [[-2.98, 0, 0], [0, -1.21, -0.23], [0, -0.27, -1.55]]}, {"site": "S4", "mean": -2.3, "tensor": [[-2.91, 0.72, 0.32], [1.01, -2.0, -0.33], [0.59, -0.37, -2.0]]}, {"site": "S5", "mean": -1.95, "tensor": [[-2.04, -0.72, -0.29], [-0.8, -1.32, -0.22], [-0.43, -0.3, -2.48]]}, {"site": "S6", "mean": -2.3, "tensor": [[-2.22, 0.68, -0.18], [0.46, -2.74, 0.24], [-0.22, 0.37, -1.94]]}, {"site": "S7", "mean": -2.39, "tensor": [[-2.4, -0.84, -0.26], [-0.86, -2.69, -0.48], [-0.44, -0.29, -2.08]]}]}, "ground_state": {"method": "r²SCAN+rVV10", "program": "dft", "energy_above_hull_meV_per_atom": 0, "magnetic_order": "antiferromagnetic"}, "notes_on_the_results": {"notes": ["Where the gap without exact exchange is narrow or closed, as it is here, HSE06's electronic permittivity can be far off.", "The remaining notes are on the crystal's structure and ground state.", "A non-collinear magnetic order, of which none was calculated, is likely to be lower.", "In its magnetic order, a distortion shifts atoms by up to 0.03 Å, which is averaged out in the structure that is given."]}, "run_times": {"this_property": ["HSE06 single point (80 atoms, 9 k-points, spin-polarised): 8.2 min on 16 vCPUs (AMD EPYC).", "HSE06 DFPT permittivity and Born charges with their ground state (80 atoms, 9 k-points, further k-points of its own for the field's response, spin-polarised): 95 min on 32 vCPUs (Intel Xeon).", "Together these used 53 vCPU-hours."]}}